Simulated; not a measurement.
{"formula": "LaHg2", "space_group": "P6/mmm", "property": "relaxed structure and formation energy", "method": {"name": "r²SCAN", "program": "our DFT code", "known_error": "On alloys and other crystals with few anions or none in our tests, it missed measured formation enthalpies by 0.05 eV per atom and volumes by 1.5% on average. Its competing phases and elements may have used one too. Put on one zero, their energies agreed within 0.13 meV per atom in nine of ten, but about one magnetic run in fifty ended in another state."}, "notes": ["A learned potential took the relaxation's first steps, and DFT finished it. No distortion of lower symmetry was looked for, except any that an order of spins or orbitals brings, so the crystal may be unstable against one.", "The values with spin–orbit coupling rest on a further run, with no atom moved and the spins started along c. All the others leave it out. In our tests on six compounds, our DFT code and VASP differed by 0.01 eV per atom on average in the coupling's effect on the formation energy.", "The hull is built from a list of measured and predicted phases of these elements, in the same method. Most of those were relaxed by a learned potential and then loosely by DFT, which in a few left the potential's cell as it was.", "The states at the Fermi level are averaged over about 0.1 eV.", "The formation energy is relative to double hcp La and solid Hg.", "The relaxed crystal is itself among the listed phases, one from the Materials Project."], "caution": "Some of these results are doubtful; see the notes after them.", "structure": {"cell": {"a": 5.016, "c": 3.654}, "sites": [["La", "1a", 0, 0, 0], ["Hg", "2d", "1/3", "2/3", 0.5]], "relaxed_in": "r²SCAN", "before_relaxation": {"source": "a calculated one from the Materials Project", "space_group": "P6/mmm", "cell": {"a": 5.065, "c": 3.556}, "sites": [["La", "1a", 0, 0, 0], ["Hg", "2d", "1/3", "2/3", 0.5]]}}, "values": {"formation_energy_eV_per_atom": -0.584, "energy_above_hull_meV_per_atom": 0, "cohesive_energy_eV_per_atom": 2.2, "band_gap_eV": 0.0, "states_at_fermi_level_per_eV_per_atom": 0.7, "unenhanced_sommerfeld_coefficient_mJ_per_K2_per_mol_of_atoms": 1.64, "density_g_per_cm3": 11.26, "volume_Å3_per_atom": 26.54, "magnetic_order": "ferromagnetic", "kind_of_order_is_decided_in_this_method": false, "net_moment_μB_per_formula_unit": 0.22, "formation_energy_with_spin_orbit_eV_per_atom": -0.66, "band_gap_with_spin_orbit_eV": 0.0, "states_at_fermi_level_with_spin_orbit_per_eV_per_atom": 0.67, "dimensions_of_bonding": 3, "is_polar": false, "nearest_neighbours_Å": {"Hg–Hg": 2.9, "La–Hg": 3.42}, "neighbours": {"La": "12 Hg at 3.42 Å and 2 La at 3.65 Å", "Hg": "3 Hg at 2.90 Å and 6 La at 3.42 Å"}, "lowest_mixture_of_other_formulas": [{"formula": "La3Hg5", "space_group": "Cmcm", "share_of_atoms": 0.667, "formation_energy_eV_per_atom": -0.588, "structure_is_from": "our own calculations"}, {"formula": "LaHg3", "space_group": "P6_3/mmc", "share_of_atoms": 0.333, "formation_energy_eV_per_atom": -0.507, "structure_is_from": "the Materials Project"}], "energy_above_that_mixture_meV_per_atom": -23}, "measured": ["Measured at an unlisted temperature, in space group P-3m1: a = 4.960 Å and c = 3.650 Å (Iandelli and Palenzona, Journal of the Less-Common Metals 15, 273, 1968; COD 1538192). The relaxed volume is 2.4% larger. The relaxed crystal is more symmetric than the measured one: its cell's shape differs by strains of up to 0.7%, and its atoms are displaced by up to 0.18 Å.", "The measured melting point is 1316 K, by thermal analysis, for the crystal whose published structure has space group P-3m1 (quoted by Guminski and Galus, 1985).", "Measured: volume 25.83 Å³/atom (diffraction)."], "notes_on_the_results": {"notes": ["No other structure of this formula was found to lie lower.", "The magnetic order is undecided, since a rougher run with opposed spins, which are slight within the atomic spheres, ended near or below parallel spins and wasn't followed up. DFT often gives a metal weak moments that the real one lacks, so this one's may not be real."]}, "run_times": {"relaxation_and_ground_state": ["The learned potential PET-MAD, first guess at the structure, which DFT may not use (3 atoms): 18 s on 4 vCPUs (AMD EPYC).", "Our DFT code, r²SCAN single point, 7 runs: from 3 s (3 atoms, 704 k-points, light settings) to 9 s (6 atoms, 384 k-points, spin-polarised, light settings) on 4 vCPUs (AMD EPYC), summing to 42 s.", "Our DFT code, r²SCAN relaxation (3 atoms, 704 k-points, 5 steps): 7 s on 4 vCPUs (AMD EPYC).", "Our DFT code, r²SCAN relaxation, 2 runs (3 atoms, 3,042 k-points, 5 steps): 11 s and 27 s (spin-polarised) on 16 vCPUs (AMD EPYC).", "Our DFT code, r²SCAN single point with band energies (3 atoms, 3,042 k-points, bands at 230 k-points, spin-polarised): 14 s on 4 vCPUs (AMD EPYC).", "Our DFT code, r²SCAN single point with density of states (3 atoms, 2,304 k-points, spin-polarised): 13 s on 4 vCPUs (AMD EPYC).", "Our DFT code, r²SCAN+SOC single point with density of states (3 atoms, 2,304 k-points): 53 s on 16 vCPUs (AMD EPYC).", "Together these used 31 vCPU-minutes."]}}